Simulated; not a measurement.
{"what": "One Ar atom of 50 eV hits Si₀.₅Ge₀.₅(100)-(2×1), with one H on each dimer atom, along the normal, as an ion from a plasma would", "aimed_at": "a point 0.1 Å from the highest Si atom", "series": "Other records change one of the energy, the projectile, the angle, the aim and the surface.", "method": "Born–Oppenheimer dynamics on r²SCAN forces from plane-wave PAW DFT in VASP, at a cutoff of 400 eV, with the PAW files Si_GW, Ge_d, H_GW and Ar_GW, the Γ point, Gaussian smearing of 0.08 eV and no dipole correction. Our script moved the atoms by velocity Verlet, with a varying time step. The slab was relaxed in r²SCAN, to forces of 0.04 eV/Å, and starts at rest, with no thermal or zero-point motion. The Ar arrives as a neutral atom with 50 eV far from the surface, and stands for an ion that has been neutralised on its way in. The atoms at the slab's back are on weak springs, with friction and a mass of at least 16 daltons, so that they take up the shock as a deep solid would. Atoms over 6.3 Å to the side of the first contact have a weaker friction, which takes up what would have spread sideways, unless the projectile has touched them or they're off their sites. Spin-polarised states are tried as atoms come loose. They're also tried every 70 steps while a bond is broken. From 73 fs on, up to 32 more trials come every four steps while a recoil of B, C, N, O, S, Se, Mo or W that has been torn from its bonds has no moment, or has come back with a high spin (when a lower one is tried), and up to 20 of them every ten steps while a bond is broken and there's no spin. A torn recoil counts as loose. If a trial's state is lower, and the atom or group that gains the moment is loose, that gets the difference back as motion, having been pulled back by too high a state. Otherwise the difference is lost. Whatever comes clear of the slab is taken out of the cell, and its energy is corrected for the rest of its way by calculating it and the slab apart. The run ends 60 fs after the last atom had 1 eV or was on its way out, or at a limit of time or steps. It goes on for up to 510 fs after the hardest collision while a halogen, or a projectile heavier than He, is driven in and most of the energy is potential, since it may then rebound. If a bond has changed, an atom other than H is over 2 Å from its place, or the slab has gained or lost an atom, it's then relaxed with its back held, which is a sudden quench. Any fall to another spin state that VASP made by itself, between trials, counts in the total's error.", "surface": "The slab was cut from the bulk crystal, with 7 atomic layers and an H-capped back. The lowest 2 layers and their H are held. The alloy is one random arrangement, with each layer half Ge and every dimer Si–Ge, whereas Ge gathers at a real face. For this impact it was repeated sideways, to 2 times the area. The cell is Ge₅₆Si₅₆H₄₈, over 245 Å², and 10.6 Å thick. Here only 64 atoms count as its back, and the rest are free.", "known_errors": "This is one trajectory, and no yield or mean. The first collision changes smoothly with the aim and the energy, but what leaves and what damage stays can change wholly with a shift of a few tenths of an Å, as a real surface's vibrations would bring. The surface is undamaged, where one under a plasma is soon disordered. The electrons stay in their ground state, so an ion's neutralisation energy and any heating of the electrons are left out. Along the part of its path that lies no more than 1 Å outside the slab, Lindhard and Scharff's formula puts the projectile's loss to them at 1.0 eV (2% of its energy), which is only a rough guide for so slow an atom. The usual cells' sizes and frictions were tested with the learned potential NEP89 and a ZBL repulsion, on 780 impacts of Ar at 25 to 75 eV on 13 surfaces, against cells of about 800 to 1,500 atoms, which for the amorphous ones were wider but no deeper. The projectile's fate was the same in 97%, and the energy that it kept differed by a mean 0.4% of the impact's. Where either cell lost an atom off its top, both lost as many in about 70%. The counts of broken bonds differed by 28% of their mean. This sort of impact hasn't been checked against measurements.", "doubts": ["Some of these results are doubtful; see the notes after them."], "depths": "Depths count down from the host's top, which is the highest atom of its own elements in the slab at rest, outside any loose molecule, and are negative above that. Bonds are judged by distance.", "first_atoms_near_the_line_of_flight_in_r²SCAN": [{"atom": "H", "depth_Å": -1.37, "off_the_line_by_Å": 0.5, "bonded_to": "1 Si", "its_shortest_bond_Å": 1.49, "Bader_charge_e": -0.62}, {"atom": "Si", "depth_Å": 0.03, "off_the_line_by_Å": 0.1, "bonded_to": "3 Ge and 1 H", "its_shortest_bond_Å": 1.49, "Bader_charge_e": 0.94}, {"atom": "Ge", "depth_Å": 1.23, "off_the_line_by_Å": 1.95, "bonded_to": "3 Ge and 1 Si", "its_shortest_bond_Å": 2.38, "Bader_charge_e": -0.14}, {"atom": "Ge", "depth_Å": 4.17, "off_the_line_by_Å": 1.26, "bonded_to": "1 Ge and 3 Si", "its_shortest_bond_Å": 2.37, "Bader_charge_e": -0.35}], "outcome_in_r²SCAN": "The Ar is reflected, and keeps 0.36 eV (0.7% of its energy). Knocked off the top: H. The impact reaches the slab's back, so the slab wasn't relaxed.", "the_trajectory_in_r²SCAN": {"fs": 493, "steps": 400, "the_projectile's_greatest_depth_Å": -0.26, "its_closest_approaches_Å": {"Ge": 2.45, "H": 1.53, "Si": 1.4}, "falls_to_a_lower_electronic_state": ["0.24 eV at 58 fs"], "what_came_clear": [{"what": "H", "through": "the top", "clear_after_fs": 108, "from_depths_Å": [-1.4], "kinetic_energy_far_away_eV": 1.83, "degrees_from_the_normal": 46, "cost_of_the_rest_of_its_way_when_taken_out_eV": 0.01}, {"what": "Ar", "through": "the top", "clear_after_fs": 458, "kinetic_energy_far_away_eV": 0.36, "degrees_from_the_normal": 23, "turned_by_degrees": 157, "cost_of_the_rest_of_its_way_when_taken_out_eV": 0.01}], "greatest_kinetic_energy_of_one_of_the_slab's_atoms_eV": {"Si": {"in_the_trajectory": 34.89, "from_a_head-on_collision_of_two_free_atoms": 48.48}, "Ge": {"in_the_trajectory": 9.54, "from_a_head-on_collision_of_two_free_atoms": 45.79}, "H": {"in_the_trajectory": 5.04, "from_a_head-on_collision_of_two_free_atoms": 4.8}}, "where_the_energy_is_at_the_end_eV": {"the_motion_of_all_that_left": 2.18, "the_motion_of_all_that_stayed": 6.29, "potential_energy": 19.23, "taken_up_by_friction": 21.84, "lost_in_changes_of_electronic_state": 0.24, "lost_by_the_total's_error": 0.21}, "some_steps": {"columns": ["fs", "the projectile's depth, Å", "its kinetic energy, eV", "its nearest atom, Å", "the slab's kinetic energy, eV", "the potential energy, eV"], "rows": [[0.8, -4.32, 50.0, "H 2.98", 0.0, 0.0], [5.0, -3.67, 49.88, "H 2.36", 0.0, 0.12], [9.2, -3.02, 48.93, "H 1.80", 0.07, 1.02], [13.4, -2.38, 45.02, "H 1.53", 1.2, 3.83], [17.8, -1.76, 39.3, "Si 1.86", 5.41, 5.31], [22.9, -1.12, 19.61, "Si 1.40", 11.36, 19.07], [23.9, -1.04, 14.29, "Si 1.40", 15.78, 19.97], [39.4, -0.52, 0.88, "Ge 2.58", 35.52, 13.59], [120.5, -0.47, 0.46, "Ge 3.40", 14.44, 30.54], [240.0, -1.39, 0.41, "H 2.94", 12.21, 27.55], [362.6, -2.63, 0.31, "H 2.73", 8.53, 22.46], [444.9, -3.63, 0.37, "H 3.17", 7.31, 19.82], [486.7, null, null, null, 6.18, 19.55]]}}, "the_hardest_collision": {"about": "The step with the greatest force on the projectile, before anything had left. Its potential energy counts from the slab at rest and the projectile far away, and is a single point in each method on r²SCAN's structures. ", "fs": 23.9, "depth_Å": -1.04, "nearest_atom": "Si", "distance_Å": 1.4, "r²SCAN_force_eV_per_Å": 65.6, "the_projectile's_kinetic_energy_eV": 14.29, "potential_energy_eV": {"r²SCAN": 19.97, "r²SCAN+rVV10": 19.79, "PBEsol": 19.16, "RPBE": 20.48}, "the_methods'_spread": "1.32 eV, which is 3% of the impact's energy"}, "starting_structure": {"about": "36 atoms at and beneath the first contact, relaxed in r²SCAN. All places are in Cartesian Å, with x and y from the aim, and z from the host's top. The line of flight crosses x = y = 0 at z = -0.03.", "cell": [[11.067, 11.067, 0.0], [-11.067, 11.067, 0.0], [0.0, 0.0, 24.6]], "r²SCAN_gap_on_these_k-points_eV": 1.47, "atoms": ["H -2.43 -3.10 1.45", "H 3.28 -3.56 1.42", "H 3.11 2.45 1.41", "H -2.25 2.07 1.39", "H 0.24 -0.43 1.37", "H -4.90 -0.60 1.35", "H 0.61 4.92 1.31", "H 0.61 -6.15 1.31", "Ge -2.85 -2.76 0.00", "Ge 3.71 -3.91 -0.02", "Si -0.09 -0.03 -0.03", "Ge -1.82 1.70 -0.04", "Ge 2.71 2.79 -0.04", "Si -4.56 -1.01 -0.05", "Si 0.95 4.51 -0.09", "Ge 4.67 -2.01 -1.21", "Ge -3.79 -4.65 -1.22", "Ge 1.73 0.90 -1.23", "Si -0.84 3.52 -1.24", "Ge -0.99 -1.85 -1.30", "Si -3.63 0.75 -1.31", "Si 4.53 3.69 -1.32", "Si 1.90 -4.80 -1.33", "Si -5.08 2.22 -2.51", "Ge -2.28 4.97 -2.52", "Ge 3.18 -0.59 -2.54", "Si 0.48 -3.32 -2.58", "Ge 0.43 2.24 -2.80", "Si -2.34 -0.54 -2.80", "Si -0.91 -4.69 -3.93", "Ge 4.61 0.83 -3.93", "Si 1.81 -1.96 -4.02", "Si 1.84 3.62 -4.10", "Si -3.69 -1.92 -4.10", "Ge -0.96 0.81 -4.17", "Si 0.50 -0.57 -5.45"]}, "notes_on_the_results": {"doubts": ["The run reached its limit of steps at 493 fs, so more might yet have happened."]}, "run_times": ["r²SCAN relaxation in VASP (160 atoms): 742 s on 32 vCPUs (AMD EPYC).", "single points of a free atom or molecule in VASP, in several spin states (r²SCAN), 2 runs (1 atoms): 30 to 32 s each on 16 vCPUs (AMD EPYC).", "a leg of a r²SCAN trajectory in VASP, 16 runs (161 atoms): 4,723 to 9,588 s each on 32 vCPUs (AMD EPYC, Intel Xeon).", "single points in VASP (r²SCAN, r²SCAN+rVV10, PBEsol, RPBE), 2 runs (160 to 161 atoms): 565 to 790 s each on 32 vCPUs (AMD EPYC, Intel Xeon).", "single points of a free atom or molecule in VASP, in several spin states (r²SCAN, r²SCAN+rVV10, PBEsol, RPBE) (1 atoms): 54 s on 16 vCPUs (AMD EPYC).", "r²SCAN single point in VASP, with Bader's charges by critic2 (160 atoms): 314 s on 32 vCPUs (AMD EPYC)."]}